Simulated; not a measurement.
{"formula": "Ca3MgMnO6", "space_group": "R-3c", "property": "lattice thermal conductivity", "of": {"temperature_K": 600}, "method": {"name": "the phonons' Boltzmann equation with three-phonon, four-phonon and isotope scattering but none by spins, and wave-like tunnelling between branches, on forces from r²SCAN+U", "program": "The DFT code, phono3py 4.13 and FourPhonon 1.3, with our own scripts for the force constants", "known_error": "In our test of r²SCAN near 300 K on 7 crystals with such strongly damped phonons, it was typically a factor of 1.4 from the measured value, and mostly too low. None of those was a metal or a magnet, or held hydrogen."}, "notes": ["Ca and Mg are ordered here on sites with like surroundings, over which a real sample may mix them at random. The conductivity is the ordered model's. Scattering by disorder is left out, so the disordered alloy's may be several times lower, above all where it mixes unlike masses.", "The conductivity is a mean over directions, for the perfect lattice as it is at 0 K, whether or not that survives to this temperature.", "The force constants were fitted to the forces in 64 randomly displaced supercells, with Born charges found by perturbation theory with PBEsol+U, on the crystal as relaxed in that, with a U of 3.9 eV on Mn.", "The forces are those of the antiferromagnetic state that was calculated, at 0 K. Heat that the spins carry is left out, and so is their scattering of phonons. That scattering would lower the lattice's part, above all where the spins are disordered. In our test at 300 K, MnF₂, MnO and MnTe, and NiO and Fe₂O₃ with a U, came out at 0.7 to 1.4 times their measured conductivities, but Cr₂O₃ at 3.4 times.", "The strongest bonds set the cubic forces' share, which says little of a loosely held atom.", "The carriers' medians are weighted by the heat that each mode carries, and that of the free path needn't be the product of the other two. These medians follow whichever modes still carry the heat, so more scattering can raise them.", "Branches are counted from the lowest at each wavevector.", "The phonons' mesh has 375 wavevectors, and a listed mode's share of the heat is that of all its equivalent wavevectors together. The modes nearest Γ also stand for the longer waves that the mesh misses, so their shares, and those of the lowest frequencies, depend on the mesh.", "Tunnelling between branches is in the conductivity, and is left out of the shares of the heat and of the medians.", "The heat capacity and the diffusivity too are the vibrations' alone.", "Wavevectors q are in the reciprocal axes of the conventional cell.", "The remaining notes are on the crystal's structure and ground state.", "In our tests on oxides, the gap in r²SCAN with a U missed measured ones by 0.5 eV on average, and was about as often too wide as too narrow.", "r²SCAN+U can choose the wrong magnetic order, or give one to a crystal that really has none."], "caution": "Some of these results are doubtful; see the notes after them.", "structure": {"cell": {"a": 9.13, "c": 10.518}, "sites": [["Ca", "18e", 0.3632, 0, 0.25], ["Mg", "6a", 0, 0, 0.25], ["Mn", "6b", 0, 0, 0], ["O", "36f", 0.025, 0.1774, 0.3905]], "relaxed_in": "r²SCAN+U (U = 1.7 eV on Mn)", "starting_structure": "a guess, made by putting other elements into another crystal's structure, and relaxing or resizing it with learned potentials"}, "values": {"conductivity_W_per_m_K": 3.8, "conductivity_by_axis_W_per_m_K": {"a": 3.2, "b": 3.2, "c": 5.1}, "isotopically_pure_conductivity_W_per_m_K": 3.8, "conductivity_in_100_nm_grains_W_per_m_K": 3.4, "conductivity_by_axis_within_one_100_nm_grain_W_per_m_K": {"a": 2.9, "b": 2.9, "c": 4.5}, "frequency_below_which_heat_is_carried_in_100_nm_grains_cm-1": {"50%": 115, "90%": 380}, "percent_of_heat_by_the_lowest_three_branches_in_100_nm_grains": 64, "lattice_thermal_diffusivity_mm2_per_s": 1.1, "isochoric_heat_capacity_MJ_per_m3_K": 3.37, "heat_carriers": {"median_free_path_nm": 11, "median_speed_km_per_s": 4.2, "median_lifetime_ps": 2.0, "percent_of_heat_capacity_that_carries_half_the_heat": 0.9}, "frequency_below_which_heat_is_carried_cm-1": {"50%": 104, "90%": 327}, "percent_of_heat_by_frequency_cm-1": {"0 to 50": 11, "50 to 100": 37, "100 to 150": 25, "150 to 200": 9, "200 to 250": 4, "250 to 300": 3, "300 to 350": 2, "350 to 400": 2, "400 to 450": 2, "450 to 500": 1, "over 500": 4}, "percent_of_heat_by_branch": {"1": 19, "2": 24, "3": 26, "4": 4, "5": 3, "6": 1, "7 to 66": 23}, "modes_that_carry_the_most_heat": [{"branch": 3, "at": "q = (1/5, 0, 0)", "equivalent_wavevectors": 6, "frequency_cm-1": 65, "speed_km_per_s": 7.5, "lifetime_ps": 5.3, "percent_of_heat": 5.3}, {"branch": 3, "at": "q = (0, 0, 1/5)", "equivalent_wavevectors": 2, "frequency_cm-1": 57, "speed_km_per_s": 8.8, "lifetime_ps": 11, "percent_of_heat": 3.9}, {"branch": 2, "at": "q = (1/5, 0, 0)", "equivalent_wavevectors": 6, "frequency_cm-1": 37, "speed_km_per_s": 4.4, "lifetime_ps": 8.2, "percent_of_heat": 2.8}, {"branch": 3, "at": "q = (0, 1/5, 1/5)", "equivalent_wavevectors": 6, "frequency_cm-1": 80, "speed_km_per_s": 7.4, "lifetime_ps": 3.5, "percent_of_heat": 2.7}, {"branch": 3, "at": "q = (1/5, 0, 1/5)", "equivalent_wavevectors": 6, "frequency_cm-1": 82, "speed_km_per_s": 7.4, "lifetime_ps": 3.5, "percent_of_heat": 2.7}, {"branch": 2, "at": "q = (1/5, 0, 1/5)", "equivalent_wavevectors": 6, "frequency_cm-1": 54, "speed_km_per_s": 5.1, "lifetime_ps": 7.2, "percent_of_heat": 2.7}, {"branch": 1, "at": "q = (1/5, 0, 0)", "equivalent_wavevectors": 6, "frequency_cm-1": 37, "speed_km_per_s": 4.3, "lifetime_ps": 7.8, "percent_of_heat": 2.5}, {"branch": 2, "at": "q = (0, 1/5, 1/5)", "equivalent_wavevectors": 6, "frequency_cm-1": 55, "speed_km_per_s": 5.0, "lifetime_ps": 6.7, "percent_of_heat": 2.4}], "heat_capacity_weighted_anharmonic_linewidth_percent_of_frequency": 4.1, "cubic_forces_at_classical_thermal_displacements_percent_of_harmonic": 19, "four_phonon_percent_of_heat_carrying_phonons_scattering": 12, "tunnelling_percent_of_conductivity": 24}, "ground_state": {"method": "r²SCAN+U", "program": "dft", "energy_above_hull_meV_per_atom": 0, "magnetic_order": "antiferromagnetic"}, "notes_on_the_results": {"notes": ["The conductivity would be 11% higher without four-phonon scattering, and 1% higher in the relaxation-time approximation.", "Our own correction for the longest sound waves, which phono3py's mesh samples poorly, gives 10% of the conductivity.", "The grains' walls are taken to scatter every phonon. The conductivity in grains includes 0.92 W/(m K) of tunnelling, which was calculated again with the walls' scattering added to the modes' widths. The values by axis within one grain include tunnelling.", "Tunnelling isn't calculated again for the mean values without four-phonon scattering and with one isotope of each element, but is held at 0.92 W/(m K).", "By the fitted force constants, the lowest optical mode at Γ is 176 cm⁻¹, moving the atoms mostly perpendicular to c, with 52% of its kinetic energy on Ca, 26% on Mg and 22% on O; and the lowest mode of the waves that double the cell, at q = (1/2, 0, 1/2), is 107 cm⁻¹, moving the atoms mostly perpendicular to c, with 41% of its kinetic energy on Ca, 33% on O, 16% on Mn and 10% on Mg. A mode can be low because its atoms are heavy, so these shares needn't show which atom is held most loosely.", "At 600 K its phonons are strongly damped. Heat then also shifts their frequencies, which is left out, and can change the value by a third or more.", "A separate calculation of its harmonic spectrum, by frozen waves, found no imaginary mode at its own wavevectors."]}, "run_times": {"this_property": ["Drawing of randomly displaced supercells: 2 s on 4 vCPUs (AMD EPYC).", "r²SCAN+U single point, 68 runs (spin-polarised): from 12 s (66 atoms, 2×2×2 k-mesh) to 65 s (110 atoms, 2×2×2 k-mesh) on 16 vCPUs (AMD EPYC), summing to 28 min.", "PBEsol+U single point (22 atoms, 54 k-points, spin-polarised): 16 s on 4 vCPUs (AMD EPYC).", "PBEsol+U single point (22 atoms, 160 k-points, spin-polarised): 12 s on 16 vCPUs (AMD EPYC).", "PBEsol+U relaxation (22 atoms, 54 k-points, spin-polarised, 5 steps): 10 s on 16 vCPUs (AMD EPYC).", "PBEsol+U single point with band energies, 3 runs (22 atoms, 160 k-points, spin-polarised): from 12 s (bands at 19 k-points) to 17 s (bands at 46 k-points) on 16 vCPUs (AMD EPYC), summing to 44 s.", "PBEsol+U DFPT permittivity and Born charges with their ground state (22 atoms, 54 k-points, further k-points of its own for the field's response, spin-polarised): 37 s on 16 vCPUs (AMD EPYC).", "phono3py and FourPhonon, phonon Boltzmann transport with three-phonon scattering and randomly sampled four-phonon processes, after a fit of force constants to given forces (22 atoms, 375 three-phonon q-points): 4.2 min on 16 vCPUs (AMD EPYC).", "Together these used 8.9 vCPU-hours."]}}